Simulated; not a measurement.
{"formula": "ZrPdAs", "space_group": "Pmmn", "property": "electric field gradients and quadrupole couplings", "method": {"name": "r²SCAN", "program": "dft", "known_error": "In our tests on 74 crystals, 83 quadrupole couplings of various elements lay typically 10% from the measured ones, and within 25% four times in five, though small ones can be far off."}, "notes": ["The gradients are for atoms at rest. Vzz is the tensor's principal value of largest size. A coupling is the size of eQVzz/h, for the isotope's tabulated quadrupole moment Q (Stone, IAEA, INDC(NDS)-0833, 2021). A site's number counts its element's sites in the structure's order."], "caution": "Some of these results are doubtful; see the notes after them.", "values": {"sites": {"Zr1": {"Vzz_1e21_V_per_m2": 3.33, "asymmetry": 0.1, "isotope": "91Zr", "quadrupole_coupling_size_MHz": 14.2, "highest_NQR_line_MHz": 4.25}, "Zr2": {"Vzz_1e21_V_per_m2": -3.12, "asymmetry": 0.14, "isotope": "91Zr", "quadrupole_coupling_size_MHz": 13.3, "highest_NQR_line_MHz": 3.96}, "Zr3": {"Vzz_1e21_V_per_m2": 1.45, "asymmetry": 0.61, "isotope": "91Zr", "quadrupole_coupling_size_MHz": 6.17, "highest_NQR_line_MHz": 1.74}, "Pd1": {"Vzz_1e21_V_per_m2": null}, "Pd2": {"Vzz_1e21_V_per_m2": null}, "Pd3": {"Vzz_1e21_V_per_m2": null}, "As1": {"Vzz_1e21_V_per_m2": 7.64, "asymmetry": 0.06, "Vzz_axis": "along a", "isotope": "75As", "quadrupole_coupling_size_MHz": 57.4, "highest_NQR_line_MHz": 28.7}, "As2": {"Vzz_1e21_V_per_m2": 11.5, "asymmetry": 0.09, "Vzz_axis": "towards a neighbouring Pd", "isotope": "75As", "quadrupole_coupling_size_MHz": 86.2, "highest_NQR_line_MHz": 43.2}, "As3": {"Vzz_1e21_V_per_m2": -6.8, "asymmetry": 0.68, "Vzz_axis": "along a", "isotope": "75As", "quadrupole_coupling_size_MHz": 51.2, "highest_NQR_line_MHz": 27.5}}}, "structure": {"origin_choice": 2, "cell": {"a": 3.908, "b": 19.571, "c": 6.761}, "sites": [["Zr", "2a", 0.25, 0.25, 0.1535], ["Zr", "4e", 0.25, 0.0674, 0.0278], ["Zr", "4e", 0.25, 0.1276, 0.5423], ["Pd", "2b", 0.25, 0.75, 0.5124], ["Pd", "4e", 0.25, 0.5285, 0.6476], ["Pd", "4e", 0.25, 0.6738, 0.1201], ["As", "2a", 0.25, 0.25, 0.7465], ["As", "4e", 0.25, 0.5528, 0.2601], ["As", "4e", 0.25, 0.6515, 0.7572]], "relaxed_in": "r²SCAN", "starting_structure": "a measured one from the Crystallography Open Database"}, "ground_state": {"method": "r²SCAN", "program": "dft", "energy_above_hull_meV_per_atom": 37, "magnetic_order": "none"}, "notes_on_the_results": {"notes": ["In 10²¹ V/m², Vzz comes out as −0.69 (asymmetry 0.90) at Pd1, −2.25 (asymmetry 0.00) at Pd2 and −3.44 (asymmetry 0.25) at Pd3. That isn't given as a value, since it's what is left of large parts that cancel, on which our codes have disagreed.", "By Löwdin's projections, As1's p orbital along the axis of Vzz holds 1.25 electrons, and the two across it 1.29 each on average; As2's p orbital along the axis of Vzz holds 1.22 electrons, and the two across it 1.30 each on average; As3's p orbital along the axis of Vzz holds 1.33 electrons, and the two across it 1.27 each on average. These counts move charge from anions to cations, so they compare only between sites with like neighbours, and to about 0.03 electron. In our tests an imbalance of under 0.2 electron followed the gradient poorly.", "At Zr1, Zr2 and Zr3, a coarser mesh of k-points may change the gradient by up to a quarter, or by 0.04 × 10²¹ V/m² where it is small.", "Where the asymmetry is near 1, Vzz's sign and axis say little."]}, "run_times": {"this_property": ["r²SCAN single point with electric field gradients, 2 runs (30 atoms): 28 s (108 k-points) and 46 s (200 k-points) on 16 vCPUs (AMD EPYC).", "r²SCAN single point (30 atoms, 180 k-points): 68 s on 16 vCPUs (AMD EPYC).", "Together these used 38 vCPU-minutes."]}}